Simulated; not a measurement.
{"title": "Selective deposition: a molecule's loss from a full layer of OctPO₃H₂ [octylphosphonic acid] on amorphous HfO₂ with 6.7 OH per nm², by H₂O [water]", "notation": "A star marks what is bound to the surface. Where an atom or a bond is called the face's, it may be the layer's.", "scope": "Only a few sorts of loss were searched, and “the by-product” is whatever leaves the layer. No other isomer of what leaves was searched.", "series": [{"series": "Selective deposition: a molecule's loss from a layer of OctPO₃H₂ [octylphosphonic acid] on each surface, by H₂O [water]", "what_changes": "the surface"}, {"series": "Selective deposition: a molecule's loss from a layer of each inhibitor on amorphous HfO₂ with 6.7 OH per nm², by H₂O [water]", "what_changes": "the inhibitor"}, {"series": "Selective deposition: a molecule's loss from a layer of OctPO₃H₂ [octylphosphonic acid] on amorphous HfO₂ with 6.7 OH per nm², by each co-reactant", "what_changes": "the co-reactant"}], "method": {"slab": "The slab was cut from a glass that the learned potential PET-MAD-S 1.6 quenched from the melt, and that r²SCAN+rVV10 relaxed to zero stress. Its lower part is held, and carries three split water molecules. That potential placed the water, and annealed the slab, and r²SCAN+rVV10 then chose among several forms. It carries a layer of PC₈H₁₇O₃ and H from OctPO₃H₂, held by O–Hf bonds, in place of some of the face's OH (OctPO₃H₂ + OH* → PC₈H₁₇O₃* + H* + H₂O), with 6 in the cell, or 5.0 per nm². Learned potentials proposed that packing, and it's full by our own criterion. For each sort of loss up to three molecules were tried, from the half that the potential finds better held (or the nearest pairs, for a disulfide), and the easiest is given. A weaker one may go sooner, and the last ones later. For this record DFT relaxed all but the 49 held atoms of the slab's 273 (Hf₂₈P₆C₄₈H₁₁₆O₇₅), in a periodic cell of 11.05 by 10.82 Å at 92° (1.19 nm²) that is 40 Å high.", "dft": "Plane-wave PAW DFT, with a cutoff of 540 eV (around which the plane waves fade out), the Γ point alone, Gaussian smearing of 0.01 eV and a dipole correction. Each gas is one molecule in a box, at the same cutoff. Structures were converged on r²SCAN+rVV10's own forces, to 0.03 eV/Å unless a doubt says otherwise, by our optimiser, in which a learned potential only chooses the next point. Each energy is then a single point with a search for lower electronic states, magnetic ones included. The values in HSE06-D3(BJ), optB88-vdW, rev-vdW-DF2 and ωB97M-V are such single points on r²SCAN+rVV10's structures, and not those methods' own minima or saddles.", "search_for_poses": "The bound state is the lowest unreacted one that the searches for reactions met, so only places near the reacting sites were tried.", "search_for_reactions": "The sorts of reaction were chosen by rule, from the molecule's groups and the face's sites. Each was searched with the potential PET-MAD (PET-MAD-S 1.6, learned from r²SCAN without spin), with D3(BJ) added, from many docked starts at a few sites of each kind, by climbing from half-made bonds and by driving them. DFT followed the likeliest paths of the likeliest sorts, going by their tops and by how firmly their products are held. A product is its own path's, and a lower one may lie at another site. A saddle has a negative curvature in DFT, and was followed down on both sides. No barrier was searched for between the gas, the bound state and a path's own start. A lower path, or another reaction altogether, may exist.", "warnings": "The optimiser's points go through the program's interface for dynamics, which can warn of a trajectory's energy whenever the search jumps to an unrelated structure. A real change of electronic state at a given structure shows against its single point, and is then listed as a doubt.", "states": "All of these are r²SCAN+rVV10's, unless a key names another method. An atom's number is its place in the cell, and a bonded neighbour is any atom within about 1.3 times the sum of the covalent radii, which at a saddle can be a mere contact. Energies count from the surface before the step, with any arriving gas far away. An imaginary wavenumber is from DFT's curvature along a direction that the optimiser's model gave, so its size is a lower limit. A slab's gap and edges are those of the whole thin slab at its k-points, surface states and underside included, so they aren't the material's own. Where a molecule has no bound empty level, its LUMO is a state of its box. The dipole is the whole cell's, and is positive where its positive end is on top. Positions are those of the molecule and the atoms that hold it, with the vacuum along +z."}, "known_errors": ["This method's transition states missed our check against measurements: r²SCAN+rVV10 put 18 of 19, mostly of small molecules on silicon and metals, lower against the gas than experiments do, and was off by 0.38 eV on average (76% of their mean size, or 3.7 decades in a rate at 250 °C), and rev-vdW-DF2 by 0.30 eV (59%). A second check judged r²SCAN+rVV10's mean errors by pass marks that we fixed beforehand. Its measurements are mostly of small molecules, and its desorptions mostly of weakly bound ones, near 200 K. The 55 free-energy barriers to desorption from metals were 22% off, mostly too high, which passes, but is no better than guessing one value for all (rev-vdW-DF2 was 30% off, mostly too low, and misses). Without Au and Ag r²SCAN+rVV10's error is 32%, which would miss. The 31 on bare oxides and graphite were 18% off, which passes (rev-vdW-DF2 was 29% off, and misses). The 20 prefactors of desorption were 1.5 decades off, mostly too high, which only just passes, but is no better than guessing one value for all. The 16 free-energy barriers to a first reaction on metals were 26% off, mostly too low, which misses (rev-vdW-DF2 was 26% off, mostly too low, and misses). The 14 free-energy barriers to a layer's decomposition on metals were 51% off, mostly too high, which misses, and is no better than guessing one value for all (rev-vdW-DF2 was 50% off, and misses). The worst was four times too high, in a perfect layer that left its fragments no free site, and 3 more layers gave no value. The 10 chances that a precursor reacts at a collision were 4.2 decades off, too high in 8, which misses, and is no better than guessing one value for all (rev-vdW-DF2 was 4.0 decades off, too high in 8, and misses). About half of those references are our estimates from the dose that saturates a face, whereas the calculation is for its best site. The 12 chances that H₂ or CH₄ reacts at a collision with a metal were 1.6 decades off, too high in 12, which passes (rev-vdW-DF2 was 1.0 decades off, too high in 10, and passes). The 43 full layers' densities were 27% off, which misses. On metals the outcome was right for 42 of 43 molecules that react on heating, and 18 of 27 that leave whole, which misses. Another 5 of its slowest cases hadn't ended. No rate was checked for a precursor of Mo, Ru or Hf, on a native oxide, or for any precursor on a layer.", "Outside the rates, energies are electronic ones, extrapolated to no smearing, with no zero-point, thermal or entropy terms and no spin–orbit coupling. They hold for this slab and coverage, and the slab's size wasn't varied for this case.", "The layer is one small, perfect patch, and its neighbours' rearranging adds noise to every energy. A molecule beside a gap, a step or an earlier loss may go much sooner. One that has made further bonds to the face or to its neighbours, which this layer leaves out, may go much later.", "These are calculated steps on ideal slabs, and no forecast of whether or where a film grows, even where the methods agree. A rule that we built on such steps called 22 of 50 published cases of selective deposition rightly (44%), where always saying “no selectivity” gets 25."], "doubts": ["This is one patch of 1.2 nm² of one glass, whose sites differ from each other and from other patches'.", "Some of these results are doubtful; see the notes after them."], "reactions": [{"sort": "the group's replacement by the co-reactant", "equation": "C₈H₁₈O₃P* + H₂O → OctPO₃H₂ + OH*", "reacting_bonds": {"where_the_path's_search_began": "at a Hf atom bonded to seven O, for the second molecule that was tried", "bonds_to_form": ["H275–O224", "O274–Hf82"], "bonds_to_break": ["O274–H275"], "bonds_free_to_break_or_stay": ["O223–Hf82"]}, "outcome": "Two saddles were found on the path.", "doubts": ["Some of these results are doubtful; see the notes after them."], "values": [{"quantity": "barrier, from the bound molecule to the highest saddle"}, {"quantity": "energy of the highest saddle, from the reactants apart", "eV": {"r²SCAN+rVV10": 0.53, "HSE06-D3(BJ)": 0.55, "ωB97M-V": 0.79}}, {"quantity": "reaction energy with all the products on the surface, from the reactants apart", "eV": {"r²SCAN+rVV10": 0.28, "HSE06-D3(BJ)": 0.41, "ωB97M-V": 0.5}, "agreement": "The slab's 5 methods with dispersion agree on the sign, and span 0.41 eV, or 146% of r²SCAN+rVV10's value."}, {"quantity": "reaction energy with the by-product in the gas, from the reactants apart"}, {"quantity": "desorption energy of the by-product, which includes the surface's relaxation afterwards, with no barrier searched for"}], "notes": ["Where two minima follow each other on the path, the saddle between them wasn't located. They can differ in conformation or in bonding."], "states": [{"state": "the path's start", "is": "a minimum", "energy_eV": 0.19, "lengths_Å": {"H275–O224": 1.65, "O274–Hf82": 4.23, "O274–H275": 1.0, "O223–Hf82": 2.07}}, {"state": "saddle 1", "is": "a saddle", "energy_eV": 0.53, "lengths_Å": {"H275–O224": 1.72, "O274–Hf82": 2.91, "O274–H275": 0.99, "O223–Hf82": 2.05}, "angles_deg": {"O274–H275–O224": 158, "H275–O274–Hf82": 106, "O223–Hf82–O274": 64}, "imaginary_wavenumber_per_cm": 45, "bonded_neighbours_Å": {"Hf82": "O81 2.02, O80 2.04, O223 2.05, O77 2.09, O254 2.17", "O223": "P222 1.55, Hf82 2.05", "O224": "P222 1.49", "O274": "H276 0.97, H275 0.99", "H275": "O274 0.99"}, "bader_charges_e": {"Hf82": 2.76, "O223": -1.51, "O224": -1.53, "O274": -1.25, "H275": 0.63}, "gap_eV": {"r²SCAN+rVV10": 4.54, "HSE06-D3(BJ)": 5.66}, "dipole_e_Å": 0.32, "other_bonds_since_the_reactants": "O75–H273 formed, and O54–Hf82, O68–Hf82 and O193–H273 parted"}, {"state": "intermediate 1", "is": "a minimum", "energy_eV": 0.32, "lengths_Å": {"H275–O224": 1.9, "O274–Hf82": 2.3, "O274–H275": 0.99, "O223–Hf82": 2.08}, "other_bonds_since_the_reactants": "O75–H273 formed, and O54–Hf82, O68–Hf82 and O193–H273 parted"}, {"state": "intermediate 2", "is": "a minimum", "energy_eV": 0.24, "lengths_Å": {"H275–O224": 1.48, "O274–Hf82": 2.21, "O274–H275": 1.04, "O223–Hf82": 2.12}, "other_bonds_since_the_reactants": "O75–H273 formed, and O54–Hf82, O68–Hf82 and O193–H273 parted"}, {"state": "saddle 2", "is": "a saddle", "energy_eV": 0.3, "lengths_Å": {"H275–O224": 1.15, "O274–Hf82": 2.15, "O274–H275": 1.27, "O223–Hf82": 2.18}, "angles_deg": {"O274–H275–O224": 158, "H275–O274–Hf82": 116, "O223–Hf82–O274": 75}, "imaginary_wavenumber_per_cm": 392, "bonded_neighbours_Å": {"Hf82": "O81 2.05, O80 2.12, O77 2.12, O254 2.14, O274 2.15, O223 2.18", "O223": "P222 1.53, Hf82 2.18", "O224": "H275 1.15, P222 1.53", "O274": "H276 0.99, Hf82 2.15", "H275": "O224 1.15"}, "bader_charges_e": {"Hf82": 2.78, "O223": -1.52, "O224": -1.48, "O274": -1.31, "H275": 0.64}, "gap_eV": {"r²SCAN+rVV10": 4.55, "HSE06-D3(BJ)": 5.67}, "dipole_e_Å": 0.48, "other_bonds_since_the_reactants": "O75–H273 formed, and O54–Hf82, O68–Hf82 and O193–H273 parted"}, {"state": "the path's end", "is": "a minimum", "energy_eV": 0.28, "lengths_Å": {"H275–O224": 1.02, "O274–Hf82": 2.1, "O274–H275": 1.55, "O223–Hf82": 2.21}, "bonded_neighbours_Å": {"Hf82": "O81 2.05, O274 2.10, O77 2.12, O254 2.14, O80 2.14, O223 2.21", "O223": "P222 1.52, Hf82 2.21", "O224": "H275 1.02, P222 1.56", "O274": "H276 0.98, Hf82 2.10", "H275": "O224 1.02"}, "bader_charges_e": {"Hf82": 2.78, "O223": -1.52, "O224": -1.46, "O274": -1.31, "H275": 0.65}, "gap_eV": {"r²SCAN+rVV10": 4.55, "HSE06-D3(BJ)": 5.68}, "dipole_e_Å": 0.55, "other_bonds_since_the_reactants": "O75–H273 formed, and O54–Hf82, O68–Hf82 and O193–H273 parted"}, {"state": "the surface after the step", "is": "a minimum", "lengths_Å": {"O274–Hf82": 2.11}, "bonded_neighbours_Å": {"Hf82": "O81 2.10, O77 2.11, O274 2.11, O80 2.12, O254 2.20, O54 2.24, O68 2.27", "O274": "H276 0.96, Hf82 2.11"}, "bader_charges_e": {"Hf82": 2.75, "O274": -1.25}, "gap_eV": {"r²SCAN+rVV10": 4.56}, "band_edges_from_the_vacuum_eV": {"r²SCAN+rVV10": {"highest_filled": -6.11, "lowest_empty": -1.55}, "HSE06-D3(BJ)": {"highest_filled": -6.83, "lowest_empty": -1.13}}, "dipole_e_Å": 0.32}, {"state": "the leaving gas", "is": "a molecule of PC₈H₁₉O₃", "lengths_Å": {"H275–O224": 0.96}, "bonded_neighbours_Å": {"O223": "P222 1.47", "O224": "H275 0.96, P222 1.60", "H275": "O224 0.96"}, "bader_charges_e": {"O223": -1.53, "O224": -1.39, "H275": 0.61}, "homo_lumo_gap_eV": {"r²SCAN+rVV10": 6.79, "HSE06-D3(BJ)": 7.34}}], "positions_Å": {"saddle 1": "O77 0.41 5.02 16.01; O80 2.84 5.43 15.78; O81 0.82 8.31 15.90; Hf82 1.51 6.62 16.77; H183 0.50 8.36 19.69; C214 3.49 8.22 30.02; C215 3.63 8.52 28.54; C216 2.70 7.68 27.67; C217 2.80 8.02 26.19; C218 1.93 7.15 25.30; C219 2.18 7.42 23.82; C220 1.36 6.56 22.87; C221 2.04 6.47 21.50; P222 0.87 6.28 20.16; O223 1.60 6.25 18.79; O224 -0.07 5.15 20.36; O225 0.08 7.66 20.23; H226 2.47 8.43 30.36; H227 3.70 7.17 30.24; H228 4.18 8.83 30.62; H229 3.44 9.58 28.35; H230 4.67 8.34 28.22; H231 1.66 7.82 28.01; H232 2.93 6.62 27.82; H233 2.56 9.08 26.04; H234 3.85 7.91 25.87; H235 0.87 7.31 25.53; H236 2.12 6.10 25.50; H237 3.25 7.27 23.62; H238 2.00 8.48 23.60; H239 1.24 5.55 23.28; H240 0.35 6.97 22.78; H241 2.56 7.40 21.29; H242 2.79 5.68 21.50; O254 3.07 7.96 17.46; O274 -1.04 6.11 18.07; H275 -0.84 5.57 18.88; H276 -1.48 5.48 17.47", "the surface after the step": "O54 0.35 6.87 13.98; O68 2.93 8.01 14.28; O77 0.63 5.03 15.88; O80 3.05 5.28 15.40; O81 0.79 8.76 15.82; Hf82 1.68 6.85 15.79; O254 3.19 7.82 17.06; O274 0.71 6.93 17.66; H276 0.58 6.08 18.09"}, "notes_on_the_results": {"doubts": ["Its top has no imaginary vibration among the atoms that were moved, so it's very flat, or needs more of the face to move.", "The path's start lies 0.49 eV above the adsorbed complex. No path up to it was converged, so a higher saddle may lie there.", "By saddle 1, O75–H273 formed too. The energies include that.", "By intermediate 1, O193–H273 parted too. The energies include that."]}}], "notes_on_the_results": {"doubts": ["The layer is crowded, in that its weakest molecule gains 1.1 eV less than a lone one in r²SCAN+rVV10. Any one molecule's loss can relieve that, so a fast loss may only thin the layer."]}, "run_times": ["r²SCAN+rVV10 relaxation, with the learned potential PET-MAD choosing the steps, 6 runs (245 to 276 atoms): 123 to 1,139 s each on 16 vCPUs (Intel Xeon).", "r²SCAN+rVV10 single point, with a search for lower electronic states, 12 runs (245 to 276 atoms): 183 to 619 s each on 16 vCPUs (AMD EPYC, Intel Xeon).", "r²SCAN+rVV10 relaxation of a molecule in the DFT code, with the learned potential PET-MAD choosing the steps (3 atoms): 14 s on 8 vCPUs (AMD EPYC).", "r²SCAN+rVV10 single point of a molecule in the DFT code, with a search for lower electronic states (3 atoms): 15 s on 8 vCPUs (AMD EPYC).", "search for the step's paths with the learned potential PET-MAD and D3(BJ) (276 atoms): 24,205 s on 32 vCPUs (AMD EPYC).", "r²SCAN+rVV10 search for saddles and their ends in the DFT code, with the learned potential PET-MAD choosing the steps (276 atoms): 4,474 s on 16 vCPUs (Intel Xeon).", "r²SCAN+rVV10 relaxation of a molecule in the DFT code, with the learned potential PET-MAD choosing the steps (31 atoms): 95 s on 16 vCPUs (Intel Xeon).", "r²SCAN+rVV10 single point of a molecule in the DFT code, with a search for lower electronic states (31 atoms): 60 s on 16 vCPUs (Intel Xeon).", "anneals by molecular dynamics, and relaxations with a learned potential, and not DFT (245 atoms): 24 s on one shared H100.", "rev-vdW-DF2 single point of a molecule in the DFT code, with a search for lower electronic states (3 atoms): 9 s on 8 vCPUs (AMD EPYC).", "optB88-vdW single point of a molecule in the DFT code, with a search for lower electronic states (3 atoms): 16 s on 8 vCPUs (AMD EPYC).", "HSE06-D3(BJ) single point of a molecule in the DFT code, with a search for lower electronic states (3 atoms): 10 s on 8 vCPUs (AMD EPYC).", "ωB97M-V single point of a molecule in the DFT code, with a search for lower electronic states (3 atoms): 44 s on 8 vCPUs (AMD EPYC).", "rev-vdW-DF2 single point of a molecule in the DFT code, with a search for lower electronic states (31 atoms): 28 s on 16 vCPUs (AMD EPYC).", "optB88-vdW single point of a molecule in the DFT code, with a search for lower electronic states (31 atoms): 108 s on 16 vCPUs (Intel Xeon).", "HSE06-D3(BJ) single point of a molecule in the DFT code, with a search for lower electronic states (31 atoms): 61 s on 16 vCPUs (AMD EPYC).", "ωB97M-V single point of a molecule in the DFT code, with a search for lower electronic states (31 atoms): 344 s on 16 vCPUs (Intel Xeon).", "rev-vdW-DF2 single point, with a search for lower electronic states (273 atoms): 390 s on 16 vCPUs (Intel Xeon).", "optB88-vdW single point, with a search for lower electronic states (273 atoms): 137 s on 16 vCPUs (Intel Xeon).", "HSE06-D3(BJ) single point, with a search for lower electronic states (273 atoms): 1,401 s on 16 vCPUs (Intel Xeon).", "a run of the DFT code that needed more memory, 2 runs (245 to 273 atoms): 940 to 1,677 s each on 16 vCPUs (AMD EPYC, Intel Xeon).", "ωB97M-V single point, with a search for lower electronic states (273 atoms): 3,973 s on 32 vCPUs (Intel Xeon).", "rev-vdW-DF2 single points on 5 structures in the DFT code, with a search for lower electronic states (276 atoms): 1,198 s on 16 vCPUs (Intel Xeon).", "optB88-vdW single points on 5 structures in the DFT code, with a search for lower electronic states (276 atoms): 587 s on 16 vCPUs (Intel Xeon).", "HSE06-D3(BJ) single points on 5 structures in the DFT code, with a search for lower electronic states (276 atoms): 6,693 s on 16 vCPUs (Intel Xeon).", "ωB97M-V single points on 5 structures in the DFT code, with a search for lower electronic states (276 atoms): 9,897 s on 32 vCPUs (AMD EPYC).", "r²SCAN+rVV10 force constants by finite differences in the DFT code, 19 runs (31 to 276 atoms): 885 to 4,871 s each on 16 vCPUs (AMD EPYC, Intel Xeon).", "r²SCAN+rVV10 force constants by finite differences in the DFT code (3 atoms): 57 s on 8 vCPUs (AMD EPYC)."]}